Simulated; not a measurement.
{"formula": "Ba2F5", "space_group": "Ibam", "property": "magnetic moments under pressure", "method": {"name": "r²SCAN, from cells of slightly less and more volume with the shape and atoms relaxed, at 0 K", "program": "dft", "known_error": "In our tests of r²SCAN on three strongly magnetic metals, the net moment's fall with pressure was within 12% of the measured one in two of them, but three times too small in YFe₂, and in 29 crystals whose d ln m/d ln V was 1 or more, another meta-GGA found no magnetic order in half, and typically differed by a factor of two in the rest."}, "notes": ["The remaining notes are on the crystal's structure and ground state.", "Without a U, r²SCAN can turn an insulating oxide or halide with moments into a metal.", "r²SCAN can give a metal moments that are too large, or that the real one lacks, and can choose the wrong order."], "caution": "The crystal's structure or ground state is in some doubt; see the notes after the results.", "structure": {"cell": {"a": 6.994, "b": 13.759, "c": 4.93}, "sites": [["Ba", "8j", 0.231, 0.3824, 0], ["F", "4a", 0, 0, 0.25], ["F", "8g", 0, 0.2369, 0.25], ["F", "8j", 0.1428, 0.5748, 0]], "relaxed_in": "r²SCAN", "starting_structure": "a calculated one from the Alexandria database"}, "values": {"log_moment_slope_with_log_volume": 0.08, "hydrostatic_bulk_modulus_GPa": 60.8}, "ground_state": {"method": "r²SCAN", "program": "dft", "energy_above_hull_meV_per_atom": 19, "magnetic_order": "ferromagnetic", "kind_of_order_is_decided_in_this_method": false}, "notes_on_the_results": {"notes": ["With 2% less and more volume (steps of 0.02 in ln V), and the shape and atoms relaxed, in the same magnetic order, the pressure changes by +1.28 and −1.15 GPa, which is a bulk modulus of 60.8 GPa. Each 1% of volume changes a by 0.32%, b by 0.46% and c by 0.22%.", "The integral of the spin density's size, which is 0.16 μB per atom, changes by −0.15% when squeezed and by +0.16% when stretched, so d ln m/d ln V is 0.08. The net moment doesn't change.", "The remaining notes are on the crystal's structure and ground state.", "The magnetic order is undecided, since the lowest states are too close to rank with confidence."]}, "run_times": {"this_property": ["r²SCAN relaxation in a fixed cell, 6 runs (14 atoms, 360 k-points, spin-polarised): from 15 s (1 step) to 34 s (3 steps) on 16 vCPUs (AMD EPYC), summing to 2.4 min."]}}